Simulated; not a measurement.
{"formula": "SrAu6Zn3", "space_group": "P2_1/c", "property": "orbital make-up of the electronic states", "method": {"name": "r²SCAN, with Löwdin's projections of the states", "program": "our DFT code", "known_error": "In our tests on 61 crystals, our DFT code and VASP agreed within 0.05 eV on a centre and 1 point on a share nine times in ten, but another choice of orbitals often changes a share by 10 to 60% of itself, and typically moves a centre by 0.1 eV, or by 0.3 for an early metal's d and 0.7 for a metal's p."}, "notes": ["Our DFT code projects the states on free atoms' orbitals, made orthogonal by Löwdin's method, and our own script averages over energy, so counts and shares are approximate.", "A shell's centre is the mean energy of the middle 80% of its filled states, over all its element's atoms, and its marks are the means around their 10% and 90% points. Its count includes its share of the bonds, so a formally empty shell has one too.", "In our tests against measurement (in arXiv:1505.05245 and arXiv:2007.11150), r²SCAN put the d states of Zn and Cd 1.6 to 3.2 eV too high.", "Energies are from the Fermi level, and states are counted down to −12 eV, or −17 for Zn 3d. A shell may have gaps between its marks, so its centre is a mean and needn't be a level. Weight in a distant band can pull a mark far out, and the centre too.", "Densities of states are of both spins, and are converged to about 5%, except beside narrow peaks and in dips. Those at the Fermi level are averaged over about 0.1 eV, so beside a steep edge they take in its tail.", "The empty d shell of Sr is projected on for the shares, and not for the counts.", "The d shell of Sr is wide enough to take in part of the neighbours' states, so its weight at the Fermi level can be too high.", "These states are calculated without spin–orbit coupling, which would split Au 5d."], "caution": "Some of these results are doubtful; see the notes after them.", "values": {"filled_shells": {"Au 5d": {"electrons_per_atom": 9.8, "centre_eV": -4.66, "lower_mark_eV": -6.3, "upper_mark_eV": -3.2}, "Zn 3d": {"electrons_per_atom": 10.0, "centre_eV": -7.68, "lower_mark_eV": -8.1, "upper_mark_eV": -6.8}}, "states_at_the_fermi_level_per_eV_per_atom": 0.28, "mean_states_per_eV_per_atom_in_ranges_from_the_fermi_level": {"−1.5 to 0 eV": 0.28, "−0.3 to 0 eV": 0.29, "0 to 0.3 eV": 0.3, "0 to 1.5 eV": 0.32}, "shares_at_the_fermi_level_percent": {"Sr 4d": 16, "Au 5d": 14, "Zn 3d": 1, "the rest": 70}, "states_at_the_fermi_level_per_eV_per_atom_of_its_element": {"Sr 4d": 0.46, "Au 5d": 0.064, "Zn 3d": 0.006}}, "structure": {"cell": {"a": 7.007, "b": 7.108, "c": 8.8, "beta": 120.25}, "sites": [["Sr", "2a", 0, 0, 0], ["Au", "4e", 0.1375, 0.0411, 0.6836], ["Au", "4e", 0.2567, 0.6955, 0.8819], ["Au", "4e", 0.4689, 0.18, 0.2483], ["Zn", "2b", 0.5, 0, 0], ["Zn", "4e", 0.2637, 0.1593, 0.433]], "relaxed_in": "r²SCAN", "starting_structure": "a calculated one from the Alexandria database"}, "ground_state": {"method": "r²SCAN", "program": "our DFT code", "energy_above_hull_meV_per_atom": 53, "magnetic_order": "none"}, "notes_on_the_results": {"notes": ["Within 1.5 eV of the Fermi level the density of states, per eV and atom and averaged over about 0.1 eV, is highest (0.36) at +0.35 eV. Within 1.5 eV of the Fermi level it is lowest (0.23) at −0.80 eV.", "The rest of the states lies in shells that aren't named, such as most elements' outer s, or in no orbital, as between the atoms. At the Fermi level it is so large that the named shells are a poor description. Most metals' empty p shells aren't projected on, so their neighbours' counts and shares take in part of that weight."]}, "run_times": {"this_property": ["Our DFT code, r²SCAN single point with density of states, 2 runs (20 atoms, 150 k-points, 900-point k-mesh for the density of states): 1.8 to 3.3 min each on 16 vCPUs.", "Of these, the runs added for the analysis of the shells (methods run: r²SCAN) used 28 vCPU-minutes.", "Of these, the runs added for the analysis of the Fermi level (methods run: r²SCAN) used 52 vCPU-minutes.", "A calculation may also rest on runs that weren't added for it."]}}